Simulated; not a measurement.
{"formula": "AuAsO4", "space_group": "C2/c", "property": "spin–orbit splittings at the band edges", "method": {"name": "r²SCAN with spin–orbit coupling", "program": "dft", "known_error": "In our tests on 11 semiconductors with no atom heavier than tellurium, r²SCAN's split-off energies were typically 5% under the measured ones (in Carrier and Wei, arXiv:cond-mat/0403409), while its gaps are usually too narrow, and its spin splittings have had only one test against measurement (Sakano et al., arXiv:1205.3005)."}, "notes": ["The bands, and so the gap, were made self-consistent with spin–orbit coupling, with no atom moved.", "The crystal has an inversion, which with time reversal keeps every level twofold, so no band's spins are split.", "Coordinates of k are in the reciprocal axes of the conventional cell.", "The remaining notes are on the crystal's structure and ground state.", "In our tests on compounds of Rh, Ir, Pd, Pt or Au with oxygen or a halogen, the gap in r²SCAN was typically 30 to 50% narrower than HSE06's, which may itself be too wide."], "structure": {"cell": {"a": 8.029, "b": 5.881, "c": 7.849, "beta": 96.34}, "sites": [["Au", "4c", 0.25, 0.25, 0], ["As", "4e", 0, 0.0658, 0.25], ["O", "8f", 0.0212, 0.229, 0.0742], ["O", "8f", 0.1808, 0.086, 0.7826]], "relaxed_in": "r²SCAN", "starting_structure": "a calculated one from the Materials Project"}, "values": {"r²SCAN_gap_without_the_coupling_eV": 2.37, "r²SCAN_gap_with_the_coupling_eV": 2.38, "valence_top_at": "zone-boundary point k = (1, 0, 0)", "conduction_bottom_at": "near k = (0.86, 0, −0.36)", "valence_spin_splitting_meV": 0, "valence_spin_splitting_coefficient_α_eV_Å": 0, "conduction_spin_splitting_meV": 0, "conduction_spin_splitting_coefficient_α_eV_Å": 0}, "ground_state": {"method": "r²SCAN", "program": "dft", "energy_above_hull_meV_per_atom": 0, "magnetic_order": "none"}, "notes_on_the_results": {"notes": ["Without the coupling, neither edge is a threefold level that lies clear of the other bands, so no split-off energy is given."]}, "run_times": {"this_property": ["r²SCAN+SOC single point with band energies (12 atoms, 48 k-points, with a search for the band edges): 4.8 min on 16 vCPUs (Intel Xeon)."]}}